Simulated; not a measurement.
{"formula": "MnPd2Pt", "space_group": "P4/mmm", "property": "relaxed structure and formation energy", "method": {"name": "r²SCAN", "program": "dft", "known_error": "On magnetic metals in our tests, it missed measured formation enthalpies by 0.08 eV per atom and volumes by 2% on average. Its competing phases and elements may have used any of our builds. Put on one zero, their energies agreed within 0.13 meV per atom in nine of ten, but about one magnetic run in fifty ended in another state."}, "notes": ["A learned potential took the relaxation's first steps, and DFT finished it. No distortion of lower symmetry was looked for, except any that an order of spins or orbitals brings, so the crystal may be unstable against one.", "The values with spin–orbit coupling rest on a further run, with no atom moved and the spins started along c. All the others leave it out.", "The hull is built from a list of measured and predicted phases of these elements, in the same method. Most of those were relaxed by a learned potential and then loosely by DFT, which in a few left the potential's cell as it was.", "In our tests the cohesive energies of 22 transition metals missed by 0.4 eV per atom on average, and a compound carries its elements' errors in proportion.", "The states at the Fermi level are averaged over about 0.1 eV.", "The formation energy is relative to antiferromagnetic δ-Mn (lower in r²SCAN than its usual form), fcc Pd (ferromagnetic in r²SCAN, unlike the real metal; the moments lower that metal by about 10 meV per Pd atom) and fcc Pt.", "Our list of phases has no other structure of this formula, so none was compared.", "r²SCAN can give a metal moments that are too large, or that the real one lacks, and can choose the wrong order."], "caution": "Some of these results are doubtful; see the notes after them.", "structure": {"cell": {"a": 3.905, "c": 3.902}, "sites": [["Mn", "1a", 0, 0, 0], ["Pd", "2e", 0, 0.5, 0.5], ["Pt", "1c", 0.5, 0.5, 0]], "relaxed_in": "r²SCAN", "before_relaxation": {"source": "a calculated one from the Open Quantum Materials Database", "space_group": "P4/mmm", "cell": {"a": 3.917, "c": 3.932}, "sites": [["Mn", "1a", 0, 0, 0], ["Pd", "2e", 0, 0.5, 0.5], ["Pt", "1c", 0.5, 0.5, 0]]}}, "values": {"formation_energy_eV_per_atom": -0.417, "energy_above_hull_meV_per_atom": 0, "cohesive_energy_eV_per_atom": 4.69, "band_gap_eV": 0.0, "states_at_fermi_level_per_eV_per_atom": 0.9, "unenhanced_sommerfeld_coefficient_mJ_per_K2_per_mol_of_atoms": 2.12, "density_g_per_cm3": 12.92, "volume_Å3_per_atom": 14.87, "magnetic_order": "antiferromagnetic", "kind_of_order_is_decided_in_this_method": false, "net_moment_μB_per_formula_unit": 0.0, "formation_energy_with_spin_orbit_eV_per_atom": -0.408, "band_gap_with_spin_orbit_eV": 0.0, "states_at_fermi_level_with_spin_orbit_per_eV_per_atom": 0.89, "dimensions_of_bonding": 3, "is_polar": false, "nearest_neighbours_Å": {"Mn–Pd": 2.76, "Pd–Pt": 2.76}, "neighbours": {"Mn": "8 Pd at 2.76 Å and 4 Pt at 2.76 Å [cuboctahedron]", "Pd": "4 Mn at 2.76 Å, 4 Pt at 2.76 Å and 4 Pd at 2.76 Å [cuboctahedron]", "Pt": "8 Pd at 2.76 Å and 4 Mn at 2.76 Å [cuboctahedron]"}, "shortest_distances_of_other_pairs_Å": {"Mn–Mn": 3.9, "Pt–Pt": 3.9}, "lowest_mixture_of_other_formulas": [{"formula": "MnPd3", "space_group": "I4/mmm", "share_of_atoms": 0.5, "formation_energy_eV_per_atom": -0.364, "structure_is_from": "the Materials Project"}, {"formula": "MnPdPt2", "space_group": "P4/mmm", "share_of_atoms": 0.5, "formation_energy_eV_per_atom": -0.466, "structure_is_from": "Alexandria"}], "energy_above_that_mixture_meV_per_atom": -1}, "notes_on_the_results": {"notes": ["The relaxed crystal is itself among the listed phases, one from OQMD.", "The magnetic order is undecided, since the lowest states are too close to rank with confidence."]}, "run_times": {"relaxation_and_ground_state": ["The learned potential PET-OMat, first guess at the structure, which DFT may not use (4 atoms): 10 s on 4 vCPUs (AMD EPYC).", "r²SCAN single point, 10 runs (spin-polarised): from 5 s (4 atoms, 128 k-points) to 14 s (8 atoms, 384 k-points, light settings) on 4 vCPUs (AMD EPYC), summing to 86 s.", "r²SCAN single point, 4 runs (spin-polarised): from 13 s (8 atoms, 800 k-points) to 40 s (16 atoms, 864 k-points) on 16 vCPUs (AMD EPYC), summing to 84 s.", "r²SCAN relaxation (4 atoms, 600 k-points, spin-polarised, 5 steps): 12 s on 4 vCPUs (AMD EPYC).", "r²SCAN relaxation, 4 runs (spin-polarised): from 17 s (4 atoms, 3,528 k-points, 4 steps) to 28 s (4 atoms, 3,456 k-points, 6 steps) on 16 vCPUs, summing to 85 s.", "r²SCAN single point with band energies (16 atoms, 864 k-points, bands at 190 k-points, spin-polarised): 61 s on 16 vCPUs (AMD EPYC).", "r²SCAN single point with density of states (16 atoms, 96 k-points, 768-point k-mesh for the density of states, spin-polarised): 29 s on 16 vCPUs (AMD EPYC).", "r²SCAN+SOC single point with density of states (16 atoms, 96 k-points, 768-point k-mesh for the density of states): 1.8 min on 16 vCPUs (AMD EPYC).", "Together these used 1.7 vCPU-hours."]}}